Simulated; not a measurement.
{"formula": "Li2CaOsO6", "space_group": "P2_1/c", "property": "band gap", "method": {"name": "HSE06, without phonons or spin–orbit coupling, but for the values that name the coupling", "program": "dft", "known_error": "In our tests on 13 compounds of Ru, Rh or Os without moments, to which it gave under 2.3 eV, HSE06's gap was always wider than the measured one, by 0.35 eV on average."}, "notes": ["HSE06's band edges were sought on its k-mesh, at points where the ground state's bands lie at or near their edges, and where its own levels pointed to a narrower gap. So a place that symmetry doesn't fix is usually taken from those bands, and is only rough.", "The change that spin–orbit coupling makes to the gap is from HSE06 made self-consistent with it.", "Coordinates of k are in the reciprocal axes of the conventional cell."], "structure": {"cell": {"a": 5.275, "b": 5.415, "c": 9.309, "beta": 123.87}, "sites": [["Li", "4e", 0.2018, 0.0242, 0.7304], ["Ca", "2a", 0, 0, 0], ["Os", "2d", 0.5, 0, 0.5], ["O", "4e", 0.1631, 0.0999, 0.2829], ["O", "4e", 0.2422, 0.6369, 0.0514], ["O", "4e", 0.4788, 0.2061, 0.0906]], "relaxed_in": "r²SCAN", "starting_structure": "a calculated one from the Alexandria database"}, "values": {"band_gap_eV": 2.01, "gap_type": "indirect", "valence_top_at": "near k = (0.37, 0.31, 0.09)", "conduction_bottom_at": "Γ", "least_direct_gap_eV": 2.22, "least_direct_gap_at": "Γ", "band_gap_with_spin_orbit_eV": 1.91, "least_direct_gap_with_spin_orbit_eV": 2.11}, "ground_state": {"method": "r²SCAN", "program": "dft", "energy_above_hull_meV_per_atom": 44, "band_gap_eV": 1.21, "band_gap_with_spin_orbit_eV": 1.11, "magnetic_order": "none"}, "run_times": {"this_property": ["HSE06 single point with band energies, 2 runs (20 atoms): 19 s (24 k-points, bands at 1 k-point) and 76 s (64 k-points, bands at 3 k-points) on 16 vCPUs (Intel Xeon).", "HSE06+SOC single point with band energies (20 atoms, 24 k-points, bands at 1 k-point): 2.8 min on 16 vCPUs (Intel Xeon).", "Together these used 69 vCPU-minutes."]}}